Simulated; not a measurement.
{"formula": "C5H11MnNO6", "space_group": "Cc", "property": "band gap and magnetic moments under pressure", "method": {"name": "r²SCAN+U+rVV10 (U = 1.7 eV on Mn), from cells of slightly less and more volume with the shape and atoms relaxed, at 0 K", "program": "dft", "known_error": "In our tests of r²SCAN on nine mostly stiff crystals without moments, the gap's dE/d ln V was on average 1.0 eV from the measured one and its dE/dP 7 meV per GPa, though a soft crystal's error per GPa can be many times that, and those tests say nothing of a magnet's slopes."}, "notes": ["The remaining notes are on the crystal's structure and ground state.", "In our tests on oxides of divalent Mn or Ni, the gap in r²SCAN with a U was mostly too narrow, by up to 1.8 eV.", "r²SCAN+U+rVV10 can choose the wrong magnetic order, or give one to a crystal that really has none."], "caution": "The crystal's structure or ground state is in some doubt; see the notes after the results.", "structure": {"cell": {"a": 14.338, "b": 8.312, "c": 8.729, "beta": 121.81}, "sites": [["N", "4a", 0.0028, 0.1977, 0.0046], ["H", "4a", 0.0105, 0.3927, 0.8585], ["H", "4a", 0.0525, 0.336, 0.5162], ["H", "4a", 0.0622, 0.2074, 0.8313], ["H", "4a", 0.1118, 0.1677, 0.2836], ["H", "4a", 0.1128, 0.3624, 0.1963], ["H", "4a", 0.1756, 0.1969, 0.1569], ["H", "4a", 0.269, 0.0425, 0.0268], ["H", "4a", 0.2955, 0.4369, 0.4444], ["H", "4a", 0.4169, 0.2626, 0.2247], ["H", "4a", 0.4407, 0.253, 0.5184], ["H", "4a", 0.4903, 0.4264, 0.4873], ["Mn", "4a", 0.3014, 0.2514, 0.7652], ["C", "4a", 0.0534, 0.2031, 0.5175], ["C", "4a", 0.1083, 0.2333, 0.1729], ["C", "4a", 0.2645, 0.4752, 0.0024], ["C", "4a", 0.3287, 0.0281, 0.5114], ["C", "4a", 0.4974, 0.2367, 0.3425], ["O", "4a", 0.1437, 0.1317, 0.6011], ["O", "4a", 0.2504, 0.3331, 0.9453], ["O", "4a", 0.2456, 0.4752, 0.6193], ["O", "4a", 0.3562, 0.1644, 0.5872], ["O", "4a", 0.3653, 0.0299, 0.921], ["O", "4a", 0.4619, 0.3683, 0.9331]], "relaxed_in": "r²SCAN+U+rVV10 (U = 1.7 eV on Mn)", "starting_structure": "a measured one from the Crystallography Open Database"}, "values": {"gap_slope_with_pressure_meV_per_GPa": -163, "gap_slope_with_log_volume_eV": 3.97, "least_direct_gap_slope_with_log_volume_eV": 3.79, "log_moment_slope_with_log_volume": 0.02, "hydrostatic_bulk_modulus_GPa": 24.3}, "ground_state": {"method": "r²SCAN+U+rVV10", "program": "dft", "energy_above_hull_meV_per_atom": 120, "band_gap_eV": 3.71, "magnetic_order": "antiferromagnetic"}, "notes_on_the_results": {"notes": ["With 2% less and more volume (steps of 0.02 in ln V), and the shape and atoms relaxed, in the same magnetic order, the pressure changes by +0.51 and −0.47 GPa, which is a bulk modulus of 24.3 GPa. Each 1% of volume changes a by 0.10%, b by 0.10% and c by 0.52%, and the angles too.", "The r²SCAN+U+rVV10 gap changes by −78 meV when squeezed and by +80 meV when stretched, so dE/d ln V is 3.97 eV and dE/dP is −163.3 meV per GPa.", "The least direct gap changes by −74 meV when squeezed and by +77 meV when stretched, so its dE/d ln V is 3.79 eV and its dE/dP is −156.2 meV per GPa.", "The integral of the spin density's size, which is 0.21 μB per atom, changes by −0.04% when squeezed and by +0.04% when stretched, so d ln m/d ln V is 0.02.", "The remaining notes are on the crystal's structure and ground state.", "In rougher runs, whose k-points may differ, another magnetic order lies only 2.3 meV per Mn above the one that is given, and has a gap in r²SCAN+U+rVV10 that is about 0.4 eV narrower."]}, "run_times": {"this_property": ["r²SCAN+U+rVV10 relaxation in a fixed cell, 9 runs (48 atoms, 96 k-points, spin-polarised): from 1.8 min (5 steps) to 5.4 min (10 steps) on 16 vCPUs (AMD EPYC), summing to 32 min.", "r²SCAN+U+rVV10 single point with band energies, 3 runs (48 atoms, 96 k-points, spin-polarised): from 61 s (bands at 48 k-points) to 82 s (bands at 50 k-points) on 16 vCPUs (AMD EPYC), summing to 3.5 min.", "Together these used 9.4 vCPU-hours."]}}